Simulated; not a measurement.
{"formula": "Y4ZnC2Bi", "space_group": "P-6m2", "property": "a calculation that gave no result", "of": {"calculation": "magnetocrystalline anisotropy", "settings": {"functional": "r2SCAN", "self-consistent": false}}, "method": {"name": "magnetocrystalline anisotropy, for the crystal as relaxed in r²SCAN", "program": "dft"}, "notes": ["The remaining notes are on the crystal's structure and ground state.", "r²SCAN can give a metal moments that are too large, or that the real one lacks, and can choose the wrong order."], "caution": "The crystal's structure or ground state is in some doubt; see the notes after the results.", "structure": {"cell": {"a": 3.669, "c": 15.065}, "sites": [["Y", "2g", 0, 0, 0.3295], ["Y", "2h", "1/3", "2/3", 0.1529], ["Zn", "1a", 0, 0, 0], ["C", "2i", "2/3", "1/3", 0.2441], ["Bi", "1d", "1/3", "2/3", 0.5]], "relaxed_in": "r²SCAN", "starting_structure": "a calculated one from the Open Quantum Materials Database"}, "ground_state": {"method": "r²SCAN", "program": "dft", "energy_above_hull_meV_per_atom": 91, "magnetic_order": "ferromagnetic", "kind_of_order_is_decided_in_this_method": false}, "notes_on_the_results": {"notes": ["The anisotropy is not settled, since the spins' response to spin–orbit coupling could not be solved.", "The remaining notes are on the crystal's structure and ground state.", "The magnetic order is undecided, since the lowest states are too close to rank with confidence."]}, "run_times": {"this_calculation": ["r²SCAN single point with force-theorem magnetic anisotropy, stopped by an error (8 atoms, 300 k-points, spin-polarised): 29 s on 16 vCPUs (AMD EPYC)."]}}